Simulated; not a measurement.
{"formula": "Sc5SbSe5", "space_group": "C2/m", "property": "surface energy and work function", "of": {"face": "(0 0 1)", "termination": "half a plane of Se, with Sc at 1.14 Å and Se at 1.23 Å beneath it as cut"}, "method": {"name": "r²SCAN on a slab", "program": "dft", "known_error": "In our r²SCAN tests, work functions were 0.2 eV too low on average and up to 0.7 (37 faces of 16 crystals), and five elements' mean surface energies within 21% of measurement; compounds' are untested."}, "notes": ["The surface stress is rough: in our test on one face of a metal, it went from 0.8 to 1.9 N/m with the mesh and the thickness.", "The cut leaves half of one plane on each side, and a face that ends in a whole plane can have very different values.", "The cut breaks 11.7 Sc–Se (2.68 to 2.70 Å) bonds per nm², for the two new faces together.", "The slab is bare and stoichiometric. A learned potential (PET-OMat) chose its cut and starting positions, from which r²SCAN relaxed it. A reconstruction may have been missed, and no other thickness was tried.", "The values leave out spin–orbit coupling."], "structure": {"cell": {"a": 12.305, "b": 5.545, "c": 7.801, "beta": 108.23}, "sites": [["Sc", "2a", 0, 0, 0], ["Sc", "4i", 0.3316, 0, 0.6544], ["Sc", "4i", 0.3342, 0, 0.1802], ["Sb", "2b", 0, 0.5, 0], ["Se", "2d", 0, 0.5, 0.5], ["Se", "4i", 0.1647, 0, 0.3344], ["Se", "4i", 0.1714, 0, 0.8391]], "relaxed_in": "r²SCAN", "starting_structure": "a calculated one from the Alexandria database", "slab": {"atoms": 44, "thickness_A": 14.8, "surface_cell": {"a": 6.75, "b": 10.35, "gamma": 102.2}}}, "values": {"surface_energy_J_per_m2": 0.74, "work_function_eV": 3.94, "tensile_surface_stress_averaged_over_directions_N_per_m": 0.2, "outer_atoms_move_out_from_slab_middle_A": {"Se": -0.01}}, "ground_state": {"method": "r²SCAN", "program": "dft", "energy_above_hull_meV_per_atom": 38, "magnetic_order": "none"}, "notes_on_the_results": {"notes": ["Another cut of this face gives 0.79 J/m², as the mean of its two sides."]}, "run_times": {"this_property": ["The learned potential PET-OMat, first guess at the structure, which DFT may not use (11 atoms): 9 s on 4 vCPUs (AMD EPYC).", "The learned potential PET-OMat, screening and relaxations of candidate slabs, 3 runs (at most 112 atoms): from 19 s (1 face) to 4.5 min (15 faces) on 16 vCPUs, summing to 5.4 min.", "r²SCAN relaxation in a fixed cell (44 atoms, 15 k-points, cell with vacuum, 4 steps): 4 s on one H100 GPU.", "r²SCAN relaxation in a fixed cell, 3 runs (cell with vacuum, 5 steps): from 40 s (22 atoms, 49 k-points) to 97 s (44 atoms, 24 k-points) on 16 vCPUs (AMD EPYC), summing to 3.0 min.", "r²SCAN single point, 2 runs: 3.5 min (11 atoms, 1,200 k-points) and 7.8 min (44 atoms, 35 k-points, cell with vacuum) on 4 vCPUs.", "r²SCAN single point, 6 runs: from 25 s (11 atoms, 900 k-points) to 95 s (22 atoms, 486 k-points) on 16 vCPUs (AMD EPYC), summing to 6.0 min.", "Together these used 4.6 vCPU-hours and 4 s of an H100.", "These runs were for 4 cuts of its faces together."]}}